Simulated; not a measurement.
{"formula": "MgV3I8", "space_group": "C2/m", "property": "refractive index and optical absorption", "method": {"name": "r²SCAN+U+rVV10 by independent particles, moved to HSE06's gap, without excitons, local fields, phonons or spin–orbit coupling", "program": "dft", "known_error": "We have no test on magnets, and in our tests on 54 other crystals with direct gaps over 1.2 eV, it missed the refractive index measured below the gap by 3% on average."}, "notes": ["In a magnet one shift for all transitions is crude, and those within an ion's own shell, which colour many such crystals, are missing. Its magnetic order, with its orbitals, has less symmetry than the given structure, and so adds to any difference between polarisations. Domains, or warmth, would average that part out. Local fields would lower the index and the absorption most for light polarised perpendicular to its layers. In our tests on four layered semiconductors, that index less the one within the layers was 0.2 to 0.6 too high, so a large birefringence may be half the real one, and a small one many times too small or of the wrong sign. If p, d or f levels of I form a band edge, spin–orbit coupling mixes them, which can brighten a weak or forbidden transition, though not one that parity forbids, and can shrink the spread between polarisations.", "The onsets share the error of HSE06's gap. In our tests on 44 magnetic insulators of 3d metals, HSE06 missed the measured gap, mostly an edge of absorption, by 0.7 eV on average, and was usually too wide.", "The remaining notes are on the crystal's structure and ground state.", "In our tests on five chlorides and bromides, the gap in r²SCAN with a U was up to 1.5 eV too narrow.", "r²SCAN+U+rVV10 can choose the wrong magnetic order, or give one to a crystal that really has none."], "caution": "The crystal's structure or ground state is in some doubt; see the notes after the results.", "values": {"refractive_index_at_long_wavelengths": 2.1, "electronic_permittivity": 4.42, "refractive_index_at_589_nm": 2.17, "refractive_index_at_589_nm_by_polarisation": {"perpendicular to the ab plane": 2.12, "along b": 2.19, "along a": 2.19}, "birefringence_at_long_wavelengths": 0.065, "birefringence_at_589_nm": 0.077, "abbe_number": 23, "onset_of_direct_absorption_at_1_per_μm_eV": 3.88, "onset_above_band_gap_eV": 0.19, "onset_of_direct_absorption_at_10_per_μm_eV": 4.79, "direct_absorption_at_589_nm_per_μm": 0, "efficiency_of_an_ideal_solar_cell_0.5_μm_thick_by_direct_absorption_percent": 0.1}, "structure": {"cell": {"a": 14.176, "b": 8.215, "c": 8.294, "beta": 124.73}, "sites": [["Mg", "2a", 0, 0, 0], ["V", "2b", 0, 0.5, 0], ["V", "4e", 0.25, 0.25, 0], ["I", "4i", 0.2489, 0, 0.2398], ["I", "4i", 0.2538, 0, 0.7624], ["I", "8j", 0.004, 0.2531, 0.7595]], "relaxed_in": "r²SCAN+U+rVV10 (U = 1 eV on V)", "starting_structure": "a guess, made by putting other elements into another crystal's structure, and relaxing or resizing it with learned potentials"}, "ground_state": {"method": "r²SCAN+U+rVV10", "program": "dft", "energy_above_hull_meV_per_atom": 0, "magnetic_order": "antiferromagnetic", "kind_of_order_is_decided_in_this_method": false}, "notes_on_the_results": {"notes": ["Every transition is moved up by 0.96 eV, which makes the least direct gap 3.82 eV, as in HSE06. The band gap in HSE06 is 3.70 eV, and without phonons nothing is absorbed between the two.", "The transition across r²SCAN+U+rVV10's least direct gap is weak: its Kane energy 2|p|²/m is 0.04 eV, as a mean over polarisations. That is summed over the 2 transitions within about 0.03 eV of the lowest. The first transition at that point whose mean Kane energy is 1 eV or more lies 1.64 eV higher.", "Some polarisation reaches 1 per μm at 3.85 eV, and at 3.93 eV all of them do, a spread of 0.08 eV. The first polarisation lies at 22° from c and the last along b, 90° apart.", "Up to 11 eV, the mean ε₂, smoothed by 0.1 eV, has peaks of 0.79 at 4.2 eV, 6.5 at 6.7 eV and 7.7 at 8.7 eV.", "The remaining notes are on the crystal's structure and ground state.", "The crystal's structure is within 0.1 Å of space group R-3m.", "In its magnetic order, a distortion shifts atoms by up to 0.02 Å, which is averaged out in the structure that is given."]}, "run_times": {"this_property": ["HSE06 single point with band energies (24 atoms, 15 k-points, bands at 7 k-points, spin-polarised): 4.9 min on 32 vCPUs (Intel Xeon).", "r²SCAN+U+rVV10 single point with independent-particle optics (24 atoms, 72 k-points, 36-point k-mesh for the optics, 351 bands, k·p interpolation between the k-points, spin-polarised): 9.3 min on 16 vCPUs (Intel Xeon).", "r²SCAN+U+rVV10 single point with independent-particle optics (24 atoms, 72 k-points, 1 k-point for the optics, 86 empty bands, spin-polarised): 4.3 min on 16 vCPUs (Intel Xeon).", "Together these used 6.2 vCPU-hours."]}}